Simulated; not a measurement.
{"material": "Os(0001) on TaN(10−10) (tungsten carbide structure)", "family": "metal films on conducting carbides and nitrides", "design": {"metal": "Os(0001)", "substrate": "theta-TaN(10-10)"}, "interface": "Os(0001) on TaN(10−10) (tungsten carbide structure)", "metal_structure": "hcp", "model": "A clean film on a clean face, at 0 K. It is strained to a common cell with at least six of its atoms to a layer, and never to a smaller one or a multiple of that, even where the two lattices match, so it usually meets the face at many different sites. The work of adhesion is the work to part them, or twice the metal's surface energy if that is less. The contact angle follows from it by the Young–Dupré equation.", "method": "r²SCAN+rVV10 with PAW at 450 eV, in the DFT code. The learned potential PET-MAD searched for the face's reconstruction and the film's placing, and DFT relaxed the lowest that it found, with the ceramic's lower half held and the film's outer layers rigid. There is no dipole correction. Each material's crystal and surface energy, and an insulator's band edges, were calculated once beforehand, and aren't among this design's timed runs.", "check_against_measurements": {"summary": "The work of adhesion was compared with published wetting, mostly read at second hand (Samsonov 1980, Xiao 1996, Nicholas 1998, Frage 2002, and others). Nearly all is of liquid drops, whose works were divided by 0.78, the median ratio of the liquids' measured tensions to the calculated surface energies. Only six pairs on these crystals were scored, too few for a verdict. Changes between Ag, Cu, Co and Ni on TiN were 0.89 J/m² off, against 1.68 for predicting none. The one change of substrate was 2.7 J/m² off, against a single doubtful angle for Co on ZrN, so the least change is supported only for a change of metal. On TiN and TiC, Ag, Cu, Co and Sn came out 0.5 to 1.2 J/m² too high. Pairs that reacted in the laboratory or were disputed were left out, though some are allowed here, such as Co on TiC. The angle was not scored, and the height is unchecked. Those six are all on the rock salt structure. Two that were found later, Cu on Mo₂C and Ag on Ti₂SnC, were missed by 0.1 and 0.2 J/m². The second was calculated to wet fully, so its value is just twice silver's surface energy. The other structures are unchecked, as are films of Sb, Bi and compounds.", "properties": {"work of adhesion": {"bar": "missed, with an error in a change of 1.30 J/m² where at most 0.45 was allowed, on 4 independent changes where 8 were needed", "least_change_taken_as_resolved": "1.5 J/m²"}}}, "work_of_adhesion_J_per_m2": 3.2, "work_to_part_J_per_m2": 3.2, "work_to_part_before_sides_relax_J_per_m2": 3.61, "work_to_part_by_PET_MAD_J_per_m2": 2.11, "given_back_as_sides_relax_J_per_m2": {"film": 0.25, "ceramic": 0.16}, "contact_angle_degrees": 97, "metal_surface_energy_J_per_m2": 3.64, "ceramic_surface_energy_mean_of_both_faces_J_per_m2": 2.44, "first_layer_above_highest_ceramic_atom_angstrom": 1.9, "first_layer_to_nearest_ceramic_atom": {"Os–Ta": {"least_angstrom": 2.81, "mean_angstrom": 2.99, "film_atoms": 14, "film_atoms_near_the_least": 13, "near_means_within_angstrom": 0.35}, "Os–N": {"least_angstrom": 2.06, "mean_angstrom": 2.25, "film_atoms": 14, "film_atoms_near_the_least": 12, "near_means_within_angstrom": 0.35}}, "in_the_top_angstrom_of_a_cell_of_the_bare_face": "1 N and 1 Ta", "area_angstrom2": 92.8, "film_principal_strains": [0.0611, -0.0322], "angle_as_laid_between_film_shortest_in_plane_bond_and_face_shortest_repeat_degrees": 21.4, "k_mesh": [3, 3, 1], "crystals": ["TaN is indexed in P-6m2, with a = 2.930 Å, c = 2.880 Å, as DFT relaxed it. It started from the Crystallography Open Database's entry 1538016, which PET-MAD relaxed first."], "structure_relaxed_by_PET_MAD": {"cell_angstrom": [[-8.789, 2.88, 0.0], [-5.86, -8.64, 0.0], [0.0, 0.0, 28.084]], "elements": ["Ta", "Ta", "Ta", "Ta", "Ta", "Ta", "Ta", "Ta", "Ta", "Ta", "Ta", "N", "N", "N", "N", "N", "N", "N", "N", "N", "N", "N", "Ta", "Ta", "Ta", "Ta", "Ta", "Ta", "Ta", "Ta", "Ta", "Ta", "Ta", "N", "N", "N", "N", "N", "N", "N", "N", "N", "N", "N", "Ta", "Ta", "Ta", "Ta", "Ta", "Ta", "Ta", "Ta", "Ta", "Ta", "Ta", "N", "N", "N", "N", "N", "N", "N", "N", "N", "N", "N", "Ta", "Ta", "Ta", "Ta", "Ta", "Ta", "Ta", "Ta", "Ta", "Ta", "Ta", "N", "N", "N", "N", "N", "N", "N", "N", "N", "N", "N", "Os", "Os", "Os", "Os", "Os", "Os", "Os", "Os", "Os", "Os", "Os", "Os", "Os", "Os", "Os", "Os", "Os", "Os", "Os", "Os", "Os", "Os", "Os", "Os", "Os", "Os", "Os", "Os", "Os", "Os", "Os", "Os", "Os", "Os", "Os", "Os", "Os", "Os", "Os", "Os", "Os", "Os", "Os", "Os", "Os", "Os", "Os", "Os", "Os", "Os", "Os", "Os", "Os", "Os", "Os", "Os"], "positions_angstrom": [[-7.348, -7.217, 5.958], [-4.418, 1.423, 5.958], [-7.348, 1.423, 5.958], [-4.418, -4.337, 5.958], [-7.348, -4.337, 5.958], [-10.278, -4.337, 5.958], [-13.208, -4.337, 5.958], [-1.488, -1.457, 5.958], [-4.418, -1.457, 5.958], [-7.348, -1.457, 5.958], [-10.278, -1.457, 5.958], [-5.885, -5.778, 5.5], [-8.814, -5.778, 5.5], [-11.744, -5.778, 5.5], [-2.955, -2.898, 5.5], [-5.885, -2.898, 5.5], [-8.814, -2.898, 5.5], [-11.744, -2.898, 5.5], [-0.025, -0.018, 5.5], [-2.955, -0.018, 5.5], [-5.885, -0.018, 5.5], [-8.814, -0.018, 5.5], [-5.859, -5.761, 8.303], [-8.789, -5.761, 8.303], [-11.719, -5.761, 8.303], [-2.93, -2.881, 8.303], [-5.859, -2.881, 8.303], [-8.789, -2.881, 8.303], [-11.719, -2.881, 8.303], [-8.789, 2.879, 8.303], [-2.93, -0.001, 8.303], [-5.859, -0.001, 8.303], [-8.789, -0.001, 8.303], [-7.324, -4.32, 9.175], [-10.254, -4.32, 9.175], [-13.184, -4.32, 9.175], [-4.395, -1.44, 9.175], [-7.324, -1.44, 9.175], [-10.254, -1.44, 9.175], [-4.395, -4.32, 9.175], [-7.324, -7.2, 9.175], [-4.395, 1.44, 9.175], [-7.324, 1.44, 9.175], [-1.465, -1.44, 9.175], [-7.322, -5.757, 10.858], [-10.258, -5.759, 10.852], [-13.186, -5.76, 10.858], [-4.385, -2.88, 10.858], [-7.321, -2.882, 10.857], [-10.255, -2.881, 10.876], [-4.392, -5.759, 10.877], [-1.466, 0.004, 10.855], [-4.393, 0.0, 10.851], [-7.324, -0.004, 10.856], [-10.253, -0.002, 10.866], [-5.849, -4.317, 11.685], [-8.793, -4.323, 11.68], [-11.724, -4.326, 11.706], [-2.913, -1.441, 11.689], [-5.843, -1.45, 11.685], [-8.786, -1.454, 11.713], [-2.92, -4.317, 11.723], [-5.861, -7.194, 11.711], [-8.799, -7.191, 11.686], [-5.872, 1.436, 11.685], [-8.79, 1.438, 11.687], [-5.863, -5.757, 13.453], [-8.815, -5.761, 13.422], [-11.738, -5.789, 13.446], [-2.909, -2.851, 13.468], [-5.826, -2.868, 13.432], [-8.778, -2.885, 13.455], [-11.72, -2.884, 13.473], [-8.786, 2.892, 13.428], [-2.918, 0.03, 13.42], [-5.866, -0.02, 13.416], [-8.795, -0.018, 13.434], [-7.325, -4.314, 14.029], [-10.265, -4.372, 14.081], [-13.177, -4.376, 14.165], [-4.312, -1.387, 14.075], [-7.259, -1.486, 14.094], [-10.239, -1.438, 14.232], [-4.395, -4.272, 14.103], [-7.387, -7.144, 14.098], [-4.472, 1.407, 14.076], [-7.384, 1.35, 14.072], [-1.406, -1.346, 14.104], [-10.981, -7.45, 16.065], [-13.63, -7.971, 16.027], [-15.058, -10.902, 16.222], [-15.996, -13.485, 16.122], [-15.699, -6.392, 16.121], [-16.638, -8.926, 16.17], [-17.699, -11.52, 16.329], [-12.885, -5.392, 16.11], [-18.434, -6.876, 16.11], [-19.321, -9.516, 16.133], [-20.353, -12.045, 16.29], [-21.191, -7.434, 16.094], [-22.062, -10.047, 16.104], [-17.055, -4.134, 16.038], [-11.346, -5.998, 18.23], [-14.067, -6.622, 18.221], [-15.05, -9.228, 18.288], [-16.158, -12.006, 18.305], [-15.756, -4.618, 18.262], [-16.857, -7.29, 18.25], [-17.824, -9.876, 18.3], [-18.885, -12.608, 18.336], [-18.424, -5.164, 18.213], [-19.57, -7.886, 18.244], [-20.551, -10.477, 18.27], [-12.351, -8.645, 18.216], [-13.48, -11.375, 18.241], [-23.263, -11.172, 18.215], [-11.159, -7.587, 20.428], [-13.879, -8.204, 20.428], [-14.926, -10.879, 20.428], [-15.972, -13.553, 20.428], [-15.554, -6.147, 20.428], [-16.6, -8.822, 20.428], [-17.646, -11.496, 20.428], [-12.833, -5.53, 20.428], [-18.274, -6.764, 20.428], [-19.32, -9.439, 20.428], [-20.367, -12.113, 20.428], [-20.995, -7.382, 20.428], [-22.041, -10.056, 20.428], [-17.228, -4.09, 20.428], [-11.368, -6.01, 22.584], [-14.089, -6.627, 22.584], [-15.135, -9.302, 22.584], [-16.181, -11.976, 22.584], [-15.763, -4.57, 22.584], [-16.809, -7.244, 22.584], [-17.856, -9.919, 22.584], [-18.902, -12.593, 22.584], [-18.483, -5.187, 22.584], [-19.53, -7.862, 22.584], [-20.576, -10.536, 22.584], [-12.414, -8.684, 22.584], [-13.461, -11.359, 22.584], [-23.297, -11.153, 22.584]]}, "structure_relaxed_by_DFT": {"cell_angstrom": [[-8.789, 2.88, 0.0], [-5.86, -8.64, 0.0], [0.0, 0.0, 28.084]], "elements": ["Ta", "Ta", "Ta", "Ta", "Ta", "Ta", "Ta", "Ta", "Ta", "Ta", "Ta", "N", "N", "N", "N", "N", "N", "N", "N", "N", "N", "N", "Ta", "Ta", "Ta", "Ta", "Ta", "Ta", "Ta", "Ta", "Ta", "Ta", "Ta", "N", "N", "N", "N", "N", "N", "N", "N", "N", "N", "N", "Ta", "Ta", "Ta", "Ta", "Ta", "Ta", "Ta", "Ta", "Ta", "Ta", "Ta", "N", "N", "N", "N", "N", "N", "N", "N", "N", "N", "N", "Ta", "Ta", "Ta", "Ta", "Ta", "Ta", "Ta", "Ta", "Ta", "Ta", "Ta", "N", "N", "N", "N", "N", "N", "N", "N", "N", "N", "N", "Os", "Os", "Os", "Os", "Os", "Os", "Os", "Os", "Os", "Os", "Os", "Os", "Os", "Os", "Os", "Os", "Os", "Os", "Os", "Os", "Os", "Os", "Os", "Os", "Os", "Os", "Os", "Os", "Os", "Os", "Os", "Os", "Os", "Os", "Os", "Os", "Os", "Os", "Os", "Os", "Os", "Os", "Os", "Os", "Os", "Os", "Os", "Os", "Os", "Os", "Os", "Os", "Os", "Os", "Os", "Os"], "positions_angstrom": [[-7.348, -7.217, 5.958], [-4.418, 1.423, 5.958], [-7.348, 1.423, 5.958], [-4.418, -4.337, 5.958], [-7.348, -4.337, 5.958], [-10.278, -4.337, 5.958], [-13.208, -4.337, 5.958], [-1.488, -1.457, 5.958], [-4.418, -1.457, 5.958], [-7.348, -1.457, 5.958], [-10.278, -1.457, 5.958], [-5.885, -5.778, 5.5], [-8.814, -5.778, 5.5], [-11.744, -5.778, 5.5], [-2.955, -2.898, 5.5], [-5.885, -2.898, 5.5], [-8.814, -2.898, 5.5], [-11.744, -2.898, 5.5], [-0.025, -0.018, 5.5], [-2.955, -0.018, 5.5], [-5.885, -0.018, 5.5], [-8.814, -0.018, 5.5], [-5.859, -5.761, 8.303], [-8.789, -5.761, 8.303], [-11.719, -5.761, 8.303], [-2.93, -2.881, 8.303], [-5.859, -2.881, 8.303], [-8.789, -2.881, 8.303], [-11.719, -2.881, 8.303], [-8.789, 2.879, 8.303], [-2.93, -0.001, 8.303], [-5.859, -0.001, 8.303], [-8.789, -0.001, 8.303], [-7.324, -4.32, 9.175], [-10.254, -4.32, 9.175], [-13.184, -4.32, 9.175], [-4.395, -1.44, 9.175], [-7.324, -1.44, 9.175], [-10.254, -1.44, 9.175], [-4.395, -4.32, 9.175], [-7.324, -7.2, 9.175], [-4.395, 1.44, 9.175], [-7.324, 1.44, 9.175], [-1.465, -1.44, 9.175], [-7.324, -5.756, 10.857], [-10.265, -5.758, 10.851], [-13.19, -5.758, 10.858], [-4.388, -2.878, 10.859], [-7.329, -2.879, 10.857], [-10.263, -2.879, 10.876], [-4.392, -5.756, 10.877], [-1.466, 0.005, 10.851], [-4.397, 0.002, 10.846], [-7.332, -0.001, 10.851], [-10.259, 0.002, 10.865], [-5.856, -4.313, 11.695], [-8.799, -4.32, 11.69], [-11.732, -4.323, 11.724], [-2.92, -1.431, 11.702], [-5.853, -1.444, 11.691], [-8.797, -1.446, 11.725], [-2.925, -4.312, 11.736], [-5.862, -7.189, 11.724], [-8.805, -7.189, 11.689], [-5.877, 1.436, 11.692], [-8.796, 1.442, 11.695], [-5.88, -5.742, 13.442], [-8.819, -5.753, 13.391], [-11.733, -5.779, 13.426], [-2.926, -2.846, 13.458], [-5.842, -2.87, 13.401], [-8.786, -2.887, 13.435], [-11.729, -2.88, 13.486], [-8.794, 2.889, 13.412], [-2.933, 0.029, 13.393], [-5.872, -0.016, 13.388], [-8.799, -0.003, 13.418], [-7.339, -4.311, 14.029], [-10.261, -4.378, 14.076], [-13.216, -4.377, 14.18], [-4.329, -1.387, 14.056], [-7.262, -1.48, 14.084], [-10.226, -1.423, 14.223], [-4.409, -4.253, 14.084], [-7.404, -7.144, 14.076], [-4.482, 1.411, 14.05], [-7.376, 1.353, 14.043], [-1.417, -1.33, 14.078], [-10.956, -7.458, 16.052], [-13.603, -7.966, 16.01], [-15.008, -10.893, 16.198], [-15.957, -13.486, 16.109], [-15.673, -6.411, 16.102], [-16.601, -8.935, 16.16], [-17.649, -11.523, 16.294], [-12.837, -5.415, 16.133], [-18.383, -6.894, 16.068], [-19.289, -9.527, 16.12], [-20.274, -12.08, 16.221], [-21.162, -7.432, 16.073], [-22.017, -10.075, 16.092], [-17.006, -4.123, 16.042], [-11.3, -6.016, 18.199], [-14.034, -6.647, 18.198], [-15.026, -9.254, 18.242], [-16.115, -12.006, 18.264], [-15.708, -4.612, 18.212], [-16.803, -7.291, 18.22], [-17.796, -9.904, 18.253], [-18.841, -12.607, 18.287], [-18.402, -5.188, 18.174], [-19.514, -7.872, 18.2], [-20.527, -10.519, 18.222], [-12.324, -8.666, 18.187], [-13.423, -11.374, 18.2], [-23.225, -11.18, 18.186], [-11.124, -7.601, 20.339], [-13.844, -8.218, 20.339], [-14.891, -10.892, 20.339], [-15.937, -13.567, 20.339], [-15.519, -6.161, 20.339], [-16.565, -8.835, 20.339], [-17.611, -11.51, 20.339], [-12.798, -5.544, 20.339], [-18.239, -6.778, 20.339], [-19.286, -9.452, 20.339], [-20.332, -12.127, 20.339], [-20.96, -7.395, 20.339], [-22.006, -10.07, 20.339], [-17.193, -4.104, 20.339], [-11.333, -6.024, 22.495], [-14.054, -6.641, 22.495], [-15.1, -9.315, 22.495], [-16.146, -11.989, 22.495], [-15.728, -4.584, 22.495], [-16.774, -7.258, 22.495], [-17.821, -9.932, 22.495], [-18.867, -12.607, 22.495], [-18.448, -5.201, 22.495], [-19.495, -7.875, 22.495], [-20.541, -10.549, 22.495], [-12.38, -8.698, 22.495], [-13.426, -11.372, 22.495], [-23.262, -11.167, 22.495]]}, "run_times": ["search of a film's placings with PET-MAD (144 atoms): 99 s on 16 vCPUs (AMD EPYC).", "r²SCAN+rVV10 relaxation of a slab, 5 runs (56 to 144 atoms): 34 to 397 s each on 16 vCPUs (AMD EPYC, Intel Xeon)."]}